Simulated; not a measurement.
{"formula": "ZnCoO3", "space_group": "C2/c", "property": "band gap and magnetic moments under pressure", "method": {"name": "r²SCAN+U (U = 2.3 eV on Co), from cells of slightly less and more volume with the shape and atoms relaxed, at 0 K", "program": "dft", "known_error": "In our tests of r²SCAN on nine mostly stiff crystals without moments, the gap's dE/d ln V was on average 1.0 eV from the measured one and its dE/dP 7 meV per GPa, though a soft crystal's error per GPa can be many times that, and those tests say nothing of a magnet's slopes."}, "notes": ["The remaining notes are on the crystal's structure and ground state.", "In our tests on oxides, the gap in r²SCAN with a U missed measured ones by 0.5 eV on average, and was about as often too wide as too narrow.", "r²SCAN+U can choose the wrong magnetic order, or give one to a crystal that really has none."], "structure": {"cell": {"a": 9.436, "b": 8.481, "c": 5.037, "beta": 97.37}, "sites": [["Zn", "8f", 0.1846, 0.0947, 0.3048], ["Co", "4e", 0, 0.411, 0.25], ["Co", "4e", 0, 0.7542, 0.25], ["O", "8f", 0.1018, 0.418, 0.6086], ["O", "8f", 0.1023, 0.2671, 0.0946], ["O", "8f", 0.1272, 0.1075, 0.6535]], "relaxed_in": "r²SCAN+U (U = 2.3 eV on Co)", "starting_structure": "a calculated one from the Materials Project"}, "values": {"gap_slope_with_pressure_meV_per_GPa": -17.0, "gap_slope_with_log_volume_eV": 2.94, "least_direct_gap_slope_with_log_volume_eV": 2.79, "log_moment_slope_with_log_volume": 1.21, "hydrostatic_bulk_modulus_GPa": 173}, "ground_state": {"method": "r²SCAN+U", "program": "dft", "energy_above_hull_meV_per_atom": 164, "band_gap_eV": 0.81, "magnetic_order": "antiferromagnetic"}, "notes_on_the_results": {"notes": ["With 2% less and more volume (steps of 0.02 in ln V), and the shape and atoms relaxed, in the same magnetic order, the pressure changes by +3.61 and −3.30 GPa, which is a bulk modulus of 173 GPa. Each 1% of volume changes a by 0.50%, b by 0.23% and c by 0.28%, and the angles too.", "The r²SCAN+U gap changes by −60 meV when squeezed and by +58 meV when stretched, so dE/d ln V is 2.94 eV and dE/dP is −17.0 meV per GPa.", "The least direct gap changes by −56 meV when squeezed and by +56 meV when stretched, so its dE/d ln V is 2.79 eV and its dE/dP is −16.1 meV per GPa.", "The integral of the spin density's size, which is 0.24 μB per atom, changes by −2.28% when squeezed and by +2.54% when stretched, so d ln m/d ln V is 1.21.", "The remaining notes are on the crystal's structure and ground state.", "Another structure of this formula, one from the Materials Project in space group P-1, lies 22 meV per atom below the crystal."]}, "run_times": {"this_property": ["r²SCAN+U relaxation in a fixed cell, 7 runs (20 atoms, 192 k-points, spin-polarised): from 41 s (2 steps) to 2.3 min (5 steps) on 16 vCPUs, summing to 9.4 min.", "r²SCAN+U single point with band energies, 3 runs (20 atoms, 192 k-points, bands at 60 k-points, spin-polarised): 33 to 81 s each on 16 vCPUs, summing to 2.6 min.", "Together these used 3.2 vCPU-hours."]}}